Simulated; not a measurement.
{"material": "amorphous SiO₂/largely crystalline HfO₂ with an oxide layer of 75% Ac and 25% Ga", "family": "dipole layers between amorphous silica and largely crystalline hafnia", "design": {"dopant": "Ac", "codopant": "Ga", "share": 25}, "added_cations_1e14_per_cm2": {"Ac": 5.44, "Ga": 1.81}, "method": "Learned potentials made this structure. NEP89 quenched the two films, and PET-MAD relaxed them, and then, with every mass set to 25 u, melted the middle of the stack at 5000 K, held it at 3200 K for 4.5 ps, cooled it to 1400 K in 9 ps and then to 100 K, and relaxed it. r²SCAN at 500 eV (PAW, Γ point, dipole correction) then relaxed it for up to 12 steps, towards 0.12 eV/Å. Atoms tagged 0 stayed where the potentials put them, and those tagged 2 moved as one body. The undoped stacks' and crystalline oxides' values were calculated beforehand in the DFT code, with the same PAW files. A threshold shift is the vacuum step of a blank, which is the same stack with a layer of HfO₂, less this stack's.", "check_against_measurements": "This method missed its check: for six elements, differences between mean shifts were 0.32 V off, where 0.25 was allowed and predicting no change gives 0.44. That supports a large change's direction, and not its size. The other quantities are unchecked. No measured shift was compared for Ac. No measured shift was compared for Ga.", "limits": "There is no silicon channel, gate metal or fixed charge, and the layer was put at the interface by hand. The potentials have no explicit long-range electrostatics. PET-MAD's energies favour large dipoles more than r²SCAN's do, so it probably exaggerates differences between layers. The slab's free faces can set its gap. The melt's height is fixed by an assumed volume for each oxide, which the added thickness mostly repeats.", "note": "This is one small glass. Its step scatters from glass to glass by 0.6 to 1.2 V, depending on the layer, so only the mean of many is a prediction. A state's shares are as the DFT code divides it among the atoms, and another division would give other shares.", "zero_of_the_shifts": "The blank only adds HfO₂ to HfO₂, which should shift nothing, yet its vacuum step lies 0.26 ± 0.05 V from that of the stack with no layer, for an unknown cause. So the zero of these shifts is unsure by about that much, and those from the blank were mostly more negative than the measured ones.", "threshold_shift_of_all_cells_V": {"mean": -0.491, "standard_error": 0.072, "cells": 126, "mean_from_the_stack_with_no_layer": -0.238}, "r2SCAN": {"vacuum_step_hafnia_less_silica_eV": 0.039, "slab_gap_eV": 3.564, "highest_filled_state_shares": {"O": 0.91, "Si": 0.0, "Hf": 0.01, "Ac": 0.06, "Ga": 0.01}, "lowest_empty_state_shares": {"O": 0.7, "Si": 0.19, "Hf": 0.02, "Ac": 0.04, "Ga": 0.05}, "threshold_shift_V": -1.467, "largest_force_left_eV_per_angstrom": 0.217, "dopants": {"Ac": {"effective_coordination_number": 6.3, "oxygen_bond_angstrom": 2.553, "share_of_its_oxygens_on_Si": 0.33, "share_of_its_oxygens_on_Hf": 0.63}, "Ga": {"effective_coordination_number": 3.48, "oxygen_bond_angstrom": 1.83, "share_of_its_oxygens_on_Si": 0.17, "share_of_its_oxygens_on_Hf": 0.33}}, "Si_O_Si_bridges": 45, "oxygens_on_one_Si": 6, "O_O_bonds": 0}, "structure_from_the_learned_potentials": {"cell_angstrom": [10.5, 10.5, 30.0], "elements": "O Si Si Si O O O Si O O O Si Si O Si O Si Si Si O Si O O Si O O O Si Si O O O O O Si O O Si O O Si O O O O Si O O Si O O O O Si O Si O O O Si Si O O Si O O O O O O O O O O O O O O O Hf O O O Hf O O O Hf O O Hf O Hf O O O O Hf O O O Hf O O Hf O O Hf Hf Hf O O O Hf O Hf O O O O O Hf Hf Hf Hf O O O Hf Hf O O Hf O O O Hf Hf Hf O Hf O O O O O Ac Ac O O Ga O O O O O Ac O Ac O Ac Ac O Ga", "tags": "00111100000110111001000110100110001110100111110011010100111110001101111012212111111212121221211121122221122121122121221212122111122212221121222111111111111111111111", "positions_angstrom": [[3.377, 3.662, 6.089], [4.443, 4.417, 7.072], [7.187, 6.579, 9.217], [4.026, 10.385, 15.41], [10.442, 2.816, 16.296], [9.917, 8.371, 12.11], [4.053, 10.207, 8.537], [3.452, 9.07, 7.534], [10.32, 10.194, 5.902], [0.429, 7.787, 7.185], [9.6, 4.135, 7.4], [3.41, 9.326, 12.424], [4.697, 0.31, 9.908], [0.727, 4.237, 5.445], [4.73, 4.237, 12.795], [4.045, 1.761, 9.983], [0.951, 7.996, 11.579], [1.226, 7.245, 8.534], [0.24, 4.218, 8.519], [5.101, 3.013, 13.698], [5.361, 7.169, 7.017], [0.87, 9.965, 8.357], [9.397, 2.346, 5.411], [8.419, 8.126, 11.45], [0.767, 1.307, 10.194], [4.699, 8.564, 6.63], [8.084, 1.675, 11.557], [9.644, 3.925, 5.813], [10.428, 0.563, 9.032], [1.876, 9.283, 11.866], [9.027, 0.039, 9.708], [4.219, 6.012, 6.95], [7.773, 5.666, 8.044], [6.551, 6.678, 6.025], [0.752, 2.797, 10.823], [4.688, 3.964, 11.189], [10.226, 3.712, 9.94], [0.819, 9.331, 6.857], [3.812, 1.44, 15.733], [2.749, 7.837, 8.372], [1.814, 3.294, 6.291], [8.275, 7.6, 9.919], [3.423, 9.962, 13.903], [3.91, 7.747, 12.522], [1.149, 5.262, 16.087], [2.92, 6.636, 13.328], [6.019, 4.172, 6.68], [0.948, 5.666, 8.63], [7.75, 0.348, 10.673], [6.338, 0.454, 9.879], [9.992, 1.498, 7.779], [6.864, 7.464, 18.419], [1.41, 1.772, 5.881], [3.748, 3.327, 10.047], [2.364, 9.515, 6.406], [7.235, 5.285, 6.535], [3.394, 5.092, 13.156], [2.221, 3.459, 10.674], [0.739, 7.727, 10.019], [8.847, 2.75, 12.518], [7.224, 5.455, 11.958], [4.112, 3.984, 8.597], [5.928, 7.349, 8.545], [10.37, 1.303, 6.197], [6.781, 5.58, 10.424], [10.481, 2.79, 12.261], [1.483, 3.366, 7.889], [7.622, 9.515, 11.635], [4.336, 10.017, 11.288], [8.295, 4.281, 12.236], [1.477, 6.767, 12.501], [8.346, 4.826, 5.418], [2.707, 2.033, 18.492], [3.399, 5.309, 22.771], [10.398, 0.058, 22.768], [8.696, 6.557, 20.988], [6.898, 7.836, 22.581], [7.058, 2.087, 18.813], [1.845, 6.737, 20.901], [3.209, 8.663, 20.645], [4.981, 6.436, 20.98], [1.602, 1.364, 20.952], [5.28, 4.158, 16.615], [10.399, 3.835, 24.157], [5.412, 1.332, 20.884], [8.647, 2.542, 24.528], [0.654, 9.788, 17.501], [1.648, 1.172, 23.051], [1.265, 9.236, 20.266], [5.147, 7.794, 24.536], [3.399, 3.834, 24.154], [3.449, 10.427, 19.671], [5.15, 1.171, 23.051], [8.354, 1.301, 20.966], [5.211, 7.192, 16.684], [7.638, 6.438, 15.896], [3.397, 2.583, 22.567], [0.194, 2.931, 20.573], [3.037, 7.079, 14.821], [1.652, 4.982, 24.588], [3.398, 0.056, 22.765], [8.648, 6.427, 23.068], [1.648, 2.541, 24.521], [0.002, 1.732, 18.95], [3.51, 2.097, 20.332], [8.649, 10.238, 24.585], [10.399, 5.311, 22.775], [6.966, 0.066, 20.063], [10.397, 9.091, 24.163], [1.507, 0.322, 18.886], [6.759, 5.125, 19.419], [5.148, 2.54, 24.523], [10.391, 2.587, 22.57], [6.512, 5.542, 17.347], [5.149, 4.98, 24.586], [8.927, 2.583, 17.921], [10.389, 7.838, 22.582], [8.646, 7.795, 24.543], [10.418, 7.658, 15.297], [6.897, 2.584, 22.568], [5.6, 8.924, 20.277], [8.648, 1.174, 23.053], [6.838, 3.272, 20.37], [5.15, 6.423, 23.064], [6.9, 3.834, 24.156], [3.006, 5.296, 18.222], [8.969, 3.66, 19.826], [6.556, 10.108, 18.128], [5.104, 8.694, 18.039], [3.398, 9.09, 24.16], [6.9, 5.31, 22.773], [1.65, 10.237, 24.582], [10.17, 7.884, 20.341], [5.147, 10.236, 24.582], [1.646, 7.795, 24.535], [8.65, 4.982, 24.589], [6.833, 7.106, 20.367], [3.298, 5.41, 20.1], [6.898, 9.089, 24.162], [1.918, 3.91, 20.464], [1.648, 6.424, 23.065], [6.899, 0.056, 22.768], [3.396, 7.834, 22.579], [8.496, 9.071, 20.02], [8.608, 2.516, 14.093], [8.494, 1.041, 16.618], [6.08, 7.794, 14.534], [2.744, 3.583, 16.602], [3.612, 9.449, 16.691], [3.569, 7.694, 19.002], [9.767, 1.448, 15.274], [5.961, 5.368, 12.954], [8.058, 4.084, 16.927], [5.63, 10.133, 15.232], [7.837, 6.926, 12.406], [10.242, 7.315, 18.497], [6.231, 2.126, 15.629], [8.072, 9.013, 14.708], [9.616, 5.168, 15.238], [4.686, 3.746, 20.23], [8.764, 8.906, 17.221], [1.864, 7.406, 16.93], [0.025, 0.173, 14.28], [9.819, 9.025, 14.277]]}, "structure_after_r2SCAN": {"cell_angstrom": [10.5, 10.5, 30.0], "elements": "O Si Si Si O O O Si O O O Si Si O Si O Si Si Si O Si O O Si O O O Si Si O O O O O Si O O Si O O Si O O O O Si O O Si O O O O Si O Si O O O Si Si O O Si O O O O O O O O O O O O O O O Hf O O O Hf O O O Hf O O Hf O Hf O O O O Hf O O O Hf O O Hf O O Hf Hf Hf O O O Hf O Hf O O O O O Hf Hf Hf Hf O O O Hf Hf O O Hf O O O Hf Hf Hf O Hf O O O O O Ac Ac O O Ga O O O O O Ac O Ac O Ac Ac O Ga", "tags": "00111100000110111001000110100110001110100111110011010100111110001101111012212111111212121221211121122221122121122121221212122111122212221121222111111111111111111111", "positions_angstrom": [[3.377, 3.662, 6.089], [4.443, 4.417, 7.072], [7.181, 6.573, 9.22], [3.817, 10.269, 15.423], [10.298, 2.801, 16.227], [9.898, 8.383, 12.042], [4.053, 10.207, 8.537], [3.452, 9.07, 7.534], [10.32, 10.194, 5.902], [0.429, 7.787, 7.185], [9.6, 4.135, 7.4], [3.432, 9.224, 12.334], [4.708, 0.316, 9.895], [0.727, 4.237, 5.445], [4.722, 4.205, 12.772], [4.048, 1.762, 9.976], [0.919, 7.987, 11.528], [1.226, 7.245, 8.534], [0.24, 4.218, 8.519], [5.094, 2.918, 13.568], [5.361, 7.169, 7.017], [0.87, 9.965, 8.357], [9.397, 2.346, 5.411], [8.402, 8.116, 11.426], [0.761, 1.303, 10.186], [4.699, 8.564, 6.63], [8.079, 1.674, 11.462], [9.644, 3.925, 5.813], [10.428, 0.563, 9.032], [1.878, 9.242, 11.839], [9.02, 0.02, 9.65], [4.219, 6.012, 6.95], [7.773, 5.666, 8.044], [6.551, 6.678, 6.025], [0.736, 2.789, 10.83], [4.663, 4.015, 11.151], [10.218, 3.693, 9.921], [0.819, 9.331, 6.857], [3.67, 1.349, 15.537], [2.749, 7.837, 8.372], [1.814, 3.294, 6.291], [8.276, 7.585, 9.888], [3.603, 9.845, 13.801], [3.892, 7.632, 12.309], [1.101, 5.207, 15.606], [2.855, 6.596, 13.189], [6.019, 4.172, 6.68], [0.948, 5.666, 8.63], [7.741, 0.333, 10.613], [6.338, 0.461, 9.811], [9.992, 1.498, 7.779], [6.599, 7.382, 18.246], [1.41, 1.772, 5.881], [3.738, 3.325, 10.049], [2.364, 9.515, 6.406], [7.235, 5.285, 6.535], [3.391, 5.062, 13.167], [2.204, 3.443, 10.66], [0.689, 7.775, 9.959], [8.807, 2.715, 12.478], [7.21, 5.431, 11.929], [4.112, 3.984, 8.597], [5.928, 7.349, 8.545], [10.37, 1.303, 6.197], [6.756, 5.559, 10.396], [10.448, 2.769, 12.247], [1.483, 3.366, 7.889], [7.589, 9.499, 11.554], [4.351, 9.966, 11.223], [8.297, 4.267, 12.182], [1.45, 6.669, 12.298], [8.346, 4.826, 5.418], [2.513, 1.872, 18.288], [3.206, 5.14, 22.568], [10.205, -0.111, 22.565], [8.504, 6.371, 20.798], [6.705, 7.667, 22.378], [6.842, 2.117, 18.549], [1.628, 6.556, 20.71], [3.074, 8.516, 20.433], [4.773, 6.291, 20.784], [1.416, 1.182, 20.753], [5.072, 4.115, 16.444], [10.206, 3.666, 23.953], [5.227, 1.195, 20.694], [8.454, 2.372, 24.325], [0.33, 9.703, 17.304], [1.456, 1.003, 22.847], [1.088, 9.049, 19.999], [4.955, 7.625, 24.333], [3.206, 3.665, 23.95], [3.281, 10.282, 19.479], [4.958, 1.002, 22.847], [8.194, 1.136, 20.767], [4.945, 7.132, 16.502], [7.433, 6.448, 15.744], [3.204, 2.414, 22.364], [0.018, 2.762, 20.387], [2.877, 7.261, 14.592], [1.46, 4.812, 24.384], [3.206, -0.113, 22.562], [8.456, 6.258, 22.865], [1.455, 2.372, 24.318], [-0.179, 1.592, 18.768], [3.313, 1.924, 20.114], [8.456, 10.069, 24.381], [10.207, 5.142, 22.572], [6.785, -0.138, 20.003], [10.205, 8.922, 23.96], [1.313, 0.16, 18.654], [6.563, 5.024, 19.231], [4.956, 2.371, 24.319], [10.198, 2.418, 22.366], [6.306, 5.489, 17.156], [4.956, 4.811, 24.383], [8.765, 2.562, 17.786], [10.197, 7.669, 22.378], [8.453, 7.626, 24.34], [10.175, 7.622, 15.148], [6.704, 2.415, 22.365], [5.372, 8.792, 20.174], [8.455, 1.005, 22.85], [6.596, 3.17, 20.148], [4.958, 6.254, 22.861], [6.707, 3.664, 23.953], [2.679, 5.173, 18.046], [8.81, 3.54, 19.667], [6.416, 10.04, 18.099], [4.898, 8.677, 17.801], [3.206, 8.92, 23.956], [6.708, 5.14, 22.57], [1.457, 10.068, 24.378], [10.008, 7.674, 20.14], [4.955, 10.067, 24.379], [1.453, 7.626, 24.332], [8.458, 4.813, 24.385], [6.644, 6.975, 20.176], [3.082, 5.246, 19.898], [6.706, 8.92, 23.959], [1.744, 3.727, 20.3], [1.456, 6.255, 22.861], [6.707, -0.113, 22.565], [3.204, 7.665, 22.376], [8.28, 8.844, 19.91], [8.508, 2.463, 14.024], [8.346, 0.982, 16.502], [5.913, 7.789, 14.402], [2.511, 3.464, 16.375], [3.138, 9.45, 16.66], [3.419, 7.583, 18.78], [9.652, 1.391, 15.226], [5.96, 5.328, 12.929], [7.849, 4.04, 16.762], [5.39, 9.854, 15.684], [7.836, 6.896, 12.357], [10.011, 7.122, 18.3], [6.091, 2.045, 15.658], [7.898, 9.12, 14.482], [9.429, 5.129, 15.081], [4.48, 3.597, 20.004], [8.516, 8.801, 17.094], [1.672, 7.279, 16.755], [-0.056, 0.187, 14.161], [9.676, 9.064, 14.208]]}, "run_times": ["melt and quench of 2 cells with the learned potential PET-MAD, 64 runs (164 atoms): 3,773 to 7,438 s each on 4 vCPUs (AMD EPYC).", "r²SCAN relaxation, 128 runs (164 atoms): 340 to 8,489 s each on 16 vCPUs (AMD EPYC, Intel Xeon).", "HSE06 single point, 4 runs (164 atoms): 819 to 1,460 s each on 16 vCPUs (AMD EPYC)."]}